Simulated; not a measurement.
{"material": "amorphous Y₀.₆B₀.₄O₀.₉₁N₀.₃₉ on GaN", "family": "amorphous insulators on GaN and silicon carbide", "design": {"channel": "GaN", "host": "Y", "guest": "B", "share": 0.4, "nitrogen": 0.3}, "what": "one cell of amorphous Y₀.₆B₀.₄O₀.₉₁N₀.₃₉", "formula": "Y30B20N20O45", "method": "Quenched from the melt with the learned potential PET-MAD, which also gave the vibrations, and relaxed with its cell in r²SCAN (our DFT code). The gap with vibrations is from one snapshot, so its difference from the gap at rest is noisy. A gap is at Γ. It passes over one filled level for every 20 anions, and up to as many empty ones that are spread over fewer than ten atoms. The optical permittivity is from r²SCAN in VASP.", "check_against_measurements": {"summary": "Barriers for holes were compared with 18 photoemission values from three groups, mostly of simple oxides on GaN. A change of insulator within one group's values was 0.63 eV off, against 1.03 eV for predicting no change, but among the metal oxides alone it was hardly better than predicting no change. Barriers for electrons failed the same check (1.6 eV off, no better than no change), and oxynitrides, the interface's own dipole and the other properties are unchecked.", "properties": {"barrier for holes": {"bar": "missed, with an error in a change of 0.63 eV, where 0.5 was allowed and predicting no change gives 1.03", "least_change_taken_as_resolved": "0.65 eV"}}, "failed": {"barrier for electrons": "an error in a change of 1.63 eV, against a bar of 0.50 and 1.60 for predicting no change"}}, "known_limit": "Against 12 measured cases on GaN and SiC, ten of this method's conduction edges were within about 0.8 eV, as often high as low. MgO's was about 3 eV too low, and that of an oxide of Al and Ti 1.5 eV too high. So a change in the barrier for electrons between insulators was no better than predicting none.", "caveats": ["By our own rule, a cell is partly crystallised if its cations' strongest Bragg peak is over half a perfect crystal's. Glassy ones have 0.15 to 0.4 of it, and some lie between.", "The hybrid's gaps of these glasses can miss those of real films by about 2 eV either way. Silica's is 9.9 eV against a measured 8.9 (Afanas'ev and Stesmans, 2000), and MgO's barriers on GaN are 2.3 eV for holes and 0.1 for electrons, against a measured 1.2 and 2.8 (Supardan and colleagues, 2019)."], "quench_ps": 13.8, "partly_crystallised": false, "density_g_cm3": 4.09, "optical_permittivity_zz": 3.774, "gap_ev": {"r2scan": 3.148, "hse06": 3.961, "dielectric_dependent_pbe0": 4.8, "dielectric_dependent_pbe0_with_vibrations": 4.239}, "cations": {"B": {"anions_around": 2.65, "median_bond_angstrom": 1.378}, "Y": {"anions_around": 6.4, "median_bond_angstrom": 2.355}}, "largest_force_left_ev_angstrom": 0.064, "structure_from_learned_potential": {"lattice_angstrom": [[11.889, 0.0, 0.0], [0.0, 11.889, 0.0], [0.0, 0.0, 11.889]], "sites_fractional": [["B", 0.8393, 0.1678, 0.6547], ["O", 0.2067, 0.0934, 0.538], ["O", 0.5569, 0.413, 0.0395], ["O", 0.6305, 0.6699, 0.6842], ["N", 0.7469, 0.6066, 0.1318], ["O", 0.3703, 0.7397, 0.0794], ["B", 0.2947, 0.7342, 0.7579], ["B", 0.6703, 0.9063, 0.2705], ["N", 0.1168, 0.4193, 0.6538], ["Y", 0.1536, 0.9573, 0.4309], ["N", 0.5004, 0.3044, 0.6632], ["O", 0.6529, 0.9706, 0.5344], ["Y", 0.8575, 0.9193, 0.7833], ["Y", 0.0836, 0.7144, 0.8343], ["Y", 0.5713, 0.7783, 0.809], ["O", 0.1315, 0.5319, 0.479], ["O", 0.4658, 0.8754, 0.9566], ["Y", 0.9858, 0.2982, 0.1427], ["Y", 0.833, 0.9668, 0.4703], ["O", 0.9967, 0.0486, 0.4249], ["Y", 0.5471, 0.3296, 0.8642], ["B", 0.0498, 0.4956, 0.705], ["N", 0.7317, 0.3672, 0.3026], ["O", 0.7587, 0.4736, 0.6826], ["B", 0.5076, 0.1653, 0.1589], ["B", 0.4558, 0.7758, 0.014], ["O", 0.0572, 0.6468, 0.2468], ["N", 0.7291, 0.3209, 0.9115], ["O", 0.3755, 0.4218, 0.2037], ["N", 0.7499, 0.9772, 0.297], ["O", 0.9117, 0.7858, 0.0718], ["N", 0.5608, 0.5819, 0.2537], ["Y", 0.2673, 0.4733, 0.3487], ["O", 0.9808, 0.7903, 0.6868], ["Y", 0.5592, 0.5114, 0.6453], ["Y", 0.3546, 0.2247, 0.5398], ["O", 0.5455, 0.7015, 0.9934], ["N", 0.4521, 0.633, 0.5189], ["O", 0.0952, 0.0706, 0.7558], ["B", 0.9802, 0.8651, 0.0244], ["B", 0.5523, 0.3014, 0.556], ["O", 0.1427, 0.8632, 0.5913], ["Y", 0.8629, 0.3903, 0.8178], ["N", 0.5685, 0.1348, 0.8593], ["N", 0.0397, 0.9534, 0.0842], ["N", 0.9808, 0.5593, 0.7624], ["Y", 0.0547, 0.0773, 0.9316], ["B", 0.8285, 0.4414, 0.3167], ["O", 0.9169, 0.2559, 0.6756], ["O", 0.9186, 0.4385, 0.0023], ["B", 0.4092, 0.9591, 0.5216], ["B", 0.4221, 0.6975, 0.6034], ["Y", 0.2461, 0.9792, 0.7057], ["Y", 0.7898, 0.3589, 0.5172], ["O", 0.7796, 0.8373, 0.6089], ["B", 0.1914, 0.5611, 0.9998], ["N", 0.7619, 0.7669, 0.8618], ["O", 0.4004, 0.1685, 0.1141], ["Y", 0.7281, 0.1457, 0.9656], ["Y", 0.8074, 0.6611, 0.703], ["B", 0.1039, 0.2984, 0.3486], ["O", 0.2976, 0.0935, 0.8562], ["Y", 0.206, 0.7325, 0.1758], ["O", 0.1129, 0.2264, 0.028], ["O", 0.9859, 0.8109, 0.483], ["O", 0.8703, 0.0572, 0.6428], ["O", 0.3841, 0.3755, 0.4384], ["N", 0.4111, 0.0286, 0.6076], ["O", 0.2427, 0.6298, 0.7656], ["N", 0.1753, 0.9064, 0.2515], ["N", 0.1391, 0.3246, 0.4657], ["O", 0.5389, 0.222, 0.2522], ["N", 0.2681, 0.4807, 0.9885], ["O", 0.9996, 0.8689, 0.9087], ["O", 0.2632, 0.2463, 0.7232], ["Y", 0.992, 0.6261, 0.4093], ["Y", 0.4475, 0.5444, 0.0845], ["N", 0.0161, 0.2242, 0.3194], ["Y", 0.2948, 0.447, 0.7948], ["Y", 0.9477, 0.5939, 0.107], ["Y", 0.7401, 0.4035, 0.0835], ["O", 0.4632, 0.4952, 0.8028], ["O", 0.8754, 0.0652, 0.8964], ["Y", 0.5354, 0.3913, 0.326], ["Y", 0.4498, 0.0581, 0.9662], ["O", 0.3483, 0.2826, 0.8991], ["O", 0.5891, 0.1007, 0.1048], ["O", 0.8427, 0.1696, 0.4225], ["O", 0.9019, 0.4502, 0.2213], ["O", 0.5977, 0.8314, 0.2405], ["O", 0.5414, 0.2079, 0.4886], ["O", 0.6091, 0.395, 0.5079], ["O", 0.2378, 0.8214, 0.8108], ["B", 0.1038, 0.9388, 0.1746], ["B", 0.3031, 0.2049, 0.8252], ["O", 0.3892, 0.8923, 0.4388], ["N", 0.1179, 0.6447, 0.0132], ["Y", 0.7253, 0.7694, 0.0421], ["N", 0.3961, 0.758, 0.6964], ["B", 0.6864, 0.9059, 0.6212], ["O", 0.6484, 0.9306, 0.7287], ["B", 0.9537, 0.151, 0.3884], ["B", 0.1269, 0.4264, 0.529], ["Y", 0.2764, 0.308, 0.0897], ["B", 0.0353, 0.8206, 0.589], ["N", 0.8605, 0.4999, 0.4198], ["O", 0.3132, 0.6499, 0.2937], ["O", 0.8167, 0.2211, 0.1203], ["O", 0.155, 0.3518, 0.2527], ["B", 0.6584, 0.5966, 0.2005], ["Y", 0.5786, 0.1064, 0.6695], ["O", 0.7337, 0.2051, 0.6374], ["Y", 0.7221, 0.1737, 0.2708], ["Y", 0.0933, 0.2088, 0.6323], ["Y", 0.4659, 0.7234, 0.3531]]}, "structure_after_r2scan": {"lattice_angstrom": [[12.076, -0.732, -0.307], [-0.732, 11.414, -0.609], [-0.307, -0.609, 11.526]], "sites_fractional": [["B", 0.8327, 0.1507, 0.6422], ["O", 0.1749, 0.0665, 0.5207], ["O", 0.561, 0.4332, 0.0518], ["O", 0.6336, 0.6338, 0.6544], ["N", 0.7759, 0.6347, 0.1654], ["O", 0.387, 0.7548, 0.0674], ["B", 0.3044, 0.7568, 0.7782], ["B", 0.6143, 0.9109, 0.2486], ["N", 0.1328, 0.4144, 0.6646], ["Y", 0.1077, 0.9217, 0.3943], ["N", 0.501, 0.2833, 0.6541], ["O", 0.616, 0.8908, 0.5035], ["Y", 0.8532, 0.9095, 0.772], ["Y", 0.093, 0.7261, 0.8551], ["Y", 0.5874, 0.7375, 0.8102], ["O", 0.1519, 0.5199, 0.4875], ["O", 0.5022, 0.8661, 0.9412], ["Y", 0.983, 0.3229, 0.1536], ["Y", 0.8116, 0.9366, 0.4414], ["O", 0.9671, 0.0263, 0.375], ["Y", 0.5398, 0.3307, 0.8594], ["B", 0.0645, 0.4886, 0.7149], ["N", 0.7549, 0.3806, 0.3044], ["O", 0.7783, 0.449, 0.692], ["B", 0.5025, 0.1637, 0.1405], ["B", 0.4828, 0.7819, 0.0153], ["O", 0.0962, 0.7247, 0.2926], ["N", 0.7186, 0.3217, 0.9117], ["O", 0.3947, 0.4169, 0.2182], ["N", 0.7224, 0.9426, 0.2399], ["O", 0.9419, 0.8111, 0.0844], ["N", 0.5963, 0.6116, 0.2917], ["Y", 0.3017, 0.483, 0.3699], ["O", 0.9716, 0.7783, 0.6836], ["Y", 0.5129, 0.482, 0.6144], ["Y", 0.3424, 0.2021, 0.5246], ["O", 0.5677, 0.7093, 0.0234], ["N", 0.4105, 0.617, 0.5186], ["O", 0.0653, 0.0579, 0.7348], ["B", 0.0012, 0.8973, 0.031], ["B", 0.5533, 0.2669, 0.5465], ["O", 0.1283, 0.8236, 0.5711], ["Y", 0.8675, 0.3879, 0.832], ["N", 0.5337, 0.125, 0.8424], ["N", 0.0616, 0.0056, 0.0892], ["N", 0.9992, 0.5514, 0.7744], ["Y", 0.0486, 0.0981, 0.9201], ["B", 0.8456, 0.469, 0.3507], ["O", 0.9123, 0.2533, 0.6686], ["O", 0.9195, 0.4589, 0.0355], ["B", 0.3582, 0.9291, 0.4995], ["B", 0.3977, 0.6891, 0.6122], ["Y", 0.2165, 0.9844, 0.6914], ["Y", 0.7958, 0.3421, 0.5263], ["O", 0.7686, 0.8156, 0.5882], ["B", 0.2023, 0.5802, 0.0271], ["N", 0.7633, 0.7765, 0.8731], ["O", 0.3968, 0.164, 0.0936], ["Y", 0.7083, 0.1374, 0.9418], ["Y", 0.8097, 0.6261, 0.6472], ["B", 0.1161, 0.2922, 0.354], ["O", 0.2603, 0.1024, 0.8709], ["Y", 0.2654, 0.7769, 0.2048], ["O", 0.0971, 0.2655, 0.0225], ["O", 0.9539, 0.8149, 0.4782], ["O", 0.8674, 0.0438, 0.6108], ["O", 0.4126, 0.3762, 0.4498], ["N", 0.3755, 0.0098, 0.5892], ["O", 0.2475, 0.6499, 0.7999], ["N", 0.2164, 0.9651, 0.2442], ["N", 0.1738, 0.3099, 0.4726], ["O", 0.5458, 0.225, 0.243], ["N", 0.272, 0.4984, 0.0158], ["O", 0.0069, 0.887, 0.91], ["O", 0.2582, 0.2197, 0.7103], ["Y", 0.0284, 0.6234, 0.4308], ["Y", 0.456, 0.5691, 0.1179], ["N", 0.006, 0.2342, 0.3315], ["Y", 0.2902, 0.4669, 0.8174], ["Y", 0.9725, 0.634, 0.1416], ["Y", 0.7381, 0.4185, 0.0914], ["O", 0.461, 0.5099, 0.7947], ["O", 0.8663, 0.0802, 0.8812], ["Y", 0.5563, 0.4011, 0.325], ["Y", 0.4209, 0.0275, 0.9417], ["O", 0.3414, 0.3033, 0.8968], ["O", 0.5763, 0.0958, 0.0841], ["O", 0.8288, 0.1504, 0.4053], ["O", 0.9428, 0.4997, 0.2791], ["O", 0.5122, 0.8759, 0.2611], ["O", 0.5269, 0.1625, 0.4773], ["O", 0.6209, 0.3623, 0.5047], ["O", 0.257, 0.8559, 0.8225], ["B", 0.1421, 0.9918, 0.1684], ["B", 0.2891, 0.2074, 0.8249], ["O", 0.334, 0.8483, 0.4139], ["N", 0.1377, 0.6674, 0.041], ["Y", 0.7523, 0.7937, 0.0625], ["N", 0.3988, 0.764, 0.7086], ["B", 0.6717, 0.8648, 0.6031], ["O", 0.6465, 0.9098, 0.712], ["B", 0.9377, 0.1391, 0.3686], ["B", 0.1533, 0.4166, 0.5397], ["Y", 0.2777, 0.3086, 0.0896], ["B", 0.0149, 0.8123, 0.5836], ["N", 0.8626, 0.5253, 0.472], ["O", 0.3564, 0.6439, 0.2745], ["O", 0.8118, 0.2227, 0.1102], ["O", 0.1646, 0.3487, 0.2613], ["B", 0.6903, 0.6265, 0.235], ["Y", 0.5563, 0.0743, 0.655], ["O", 0.7257, 0.1714, 0.6335], ["Y", 0.7162, 0.1674, 0.2486], ["Y", 0.0758, 0.1909, 0.6119], ["Y", 0.4942, 0.7412, 0.394]]}, "run_times": ["r²SCAN and HSE06 on the channel's crystal in our DFT code (4 atoms): 11 s on 16 vCPUs (Intel Xeon).", "melt, quench and vibrations of the glass with PET-MAD, 6 runs (115 atoms): 1,959 to 2,576 s each on 4 vCPUs (AMD EPYC).", "r²SCAN relaxation of the glass in our DFT code, 6 runs (115 atoms): 217 to 849 s each on 16 vCPUs (Intel Xeon).", "levels of the glass in our DFT code, once with HSE06 and twice with dielectric-dependent PBE0, 6 runs (115 atoms): 375 to 1,295 s each on 16 vCPUs (Intel Xeon).", "melt and quench of the insulator on the channel with PET-MAD, 10 runs (291 atoms): 919 to 2,145 s each on 16 vCPUs (AMD EPYC).", "r²SCAN relaxation of the stack in our DFT code, 10 runs (381 atoms): 495 to 1,134 s each on 16 vCPUs (Intel Xeon)."]}